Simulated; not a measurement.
{"formula": "La6PN4", "space_group": "Cmcm", "property": "magnetic ground state among collinear orders", "method": {"name": "r²SCAN", "program": "dft", "known_error": "On metals with no moment on V to Ni or in an f shell in our tests, it told rightly whether a magnet has a net moment or is an antiferromagnet in 4 of 7, gave moments to 7 of 18 that have no magnetic order, and made weak magnets' moments several times too large. Its competing phases and elements may have used any of our builds. Put on one zero, their energies agreed within 0.13 meV per atom in nine of ten, but about one magnetic run in fifty ended in another state."}, "notes": ["The moments are spins alone, and a site's is that within a sphere whose radius is about 0.4 of its atom's shortest bond.", "A label such as La4 counts that element's sites, in the structure's order."], "caution": "Some of these results are doubtful; see the notes after them.", "values": {"magnetic_order": "antiferromagnetic", "kind_of_order_is_decided_in_this_method": true, "net_moment_μB_per_formula_unit": 0.0, "site_moments_μB": {"La4": [0.03, -0.03], "N2": [0.01, -0.01]}, "list_of_orders": [{"order": "the ground state's order (spins opposed in all of the La4–La4 pairs at 3.86 Å and none at 6.00 Å)", "energy_meV_per_magnetic_atom": -27}, {"order": "spins opposed in all of the La4–La4 pairs at 3.86 Å and all at 6.00 Å", "energy_meV_per_magnetic_atom": -27}, {"order": "spins opposed in all of the La4–La4 pairs at 3.86 Å and half at 6.00 Å", "energy_meV_per_magnetic_atom": -26}, {"order": "parallel spins", "energy_meV_per_magnetic_atom": 0}]}, "structure": {"cell": {"a": 3.861, "b": 12.45, "c": 19.363}, "sites": [["La", "4a", 0, 0, 0], ["La", "4c", 0, 0.1529, 0.25], ["La", "8f", 0, 0.2783, 0.5784], ["La", "8f", 0, 0.454, 0.1517], ["P", "4c", 0, 0.8345, 0.25], ["N", "8f", 0, 0.0827, 0.1253], ["N", "8f", 0, 0.3587, 0.0397]], "relaxed_in": "r²SCAN", "starting_structure": "a calculated one from the Alexandria database"}, "ground_state": {"method": "r²SCAN", "program": "dft", "energy_above_hull_meV_per_atom": 8}, "notes_on_the_results": {"notes": ["By their coarse meshes of k-points, the list's energies can be several meV off.", "Spins are parallel out to 3.81 Å, and opposed in all of the La4–La4 pairs at 3.86 Å and in all at 5.42 Å. Each spin is spread over several atoms or lies between them. The spin density's absolute value adds up to 0.70 μB per formula unit, and the moments within atomic spheres, without their signs, to 0.08. The state that counts as parallel spins has a net moment of 0.76 μB per formula unit. DFT often gives a metal weak moments that the real one lacks, so this one's may not be real.", "This is the lowest state found from 18 collinear starts. The list's distances and energies, per magnetic atom, are from rougher runs with fewer k-points, on the structure relaxed from parallel spins. With the two compared states relaxed and with the full k-points, this state lies 29 meV per magnetic atom below parallel spins. Most of the moment lies outside the spheres of the atoms that count as magnetic, so these energies aren't couplings between those atoms' spins. The list leaves out the starts that lost their opposed spins, or that were compared only on other k-points. The atoms that count as magnetic here are 1/3 of the La."]}}